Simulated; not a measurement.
{"formula": "LiAg2PS4", "space_group": "I-4", "property": "refractive index and optical absorption", "method": {"name": "r²SCAN by independent particles, moved to HSE06's gap, without excitons, local fields, phonons or spin–orbit coupling", "program": "dft", "known_error": "In our tests on 54 crystals with direct gaps over 1.2 eV, it missed the refractive index measured below the gap by 3% on average, while Abbe numbers were about a quarter too high, and absorption near the edge was often only half the measured."}, "notes": ["The onsets share the error of HSE06's gap. In our tests on 80 compounds of Cu or Ag, HSE06 missed the measured gap by 0.35 eV on average, and was usually too narrow.", "Coordinates of k are in the reciprocal axes of the conventional cell.", "The remaining notes are on the crystal's structure and ground state.", "r²SCAN puts Cu's and Ag's filled d levels too high, so such a compound's gap is typically 0.6 to 1.1 eV too narrow, and can close."], "values": {"refractive_index_at_long_wavelengths": 2.34, "electronic_permittivity": 5.46, "refractive_index_at_589_nm": 2.46, "refractive_index_at_589_nm_by_polarisation": {"across c": 2.48, "along c": 2.41}, "birefringence_at_long_wavelengths": 0.059, "birefringence_at_589_nm": 0.073, "abbe_number": 14, "onset_of_direct_absorption_at_1_per_μm_eV": 3.4, "onset_above_band_gap_eV": 0.53, "onset_of_direct_absorption_at_10_per_μm_eV": 3.64, "direct_absorption_at_589_nm_per_μm": 0, "efficiency_of_an_ideal_solar_cell_0.5_μm_thick_by_direct_absorption_percent": 1.6}, "structure": {"cell": {"a": 5.622, "c": 10.518}, "sites": [["Li", "2a", 0, 0, 0], ["Ag", "2b", 0, 0, 0.5], ["Ag", "2c", 0, 0.5, 0.25], ["P", "2d", 0, 0.5, 0.75], ["S", "8g", 0.2004, 0.2804, 0.8642]], "relaxed_in": "r²SCAN", "starting_structure": "a calculated one from the Alexandria database"}, "ground_state": {"method": "r²SCAN", "program": "dft", "energy_above_hull_meV_per_atom": 9, "magnetic_order": "none"}, "notes_on_the_results": {"notes": ["Every transition is moved up by 0.79 eV, which makes the least direct gap 3.24 eV, as in HSE06. The band gap in HSE06 is 2.87 eV, and without phonons nothing is absorbed between the two.", "The transition across r²SCAN's least direct gap, at the zone-boundary point k = (0.5, 0.5, 0), is weak: its Kane energy 2|p|²/m is 0.07 eV, as a mean over polarisations (0.00 across c and 0.21 along c). The first transition at that point whose mean Kane energy is 1 eV or more lies 0.68 eV higher.", "The polarisations' onsets lie close together: their spread, from where one reaches 1 per μm to where all do, is 0.06 eV.", "Up to 10 eV, the mean ε₂, smoothed by 0.1 eV, has peaks of 3.3 at 3.9 eV, 8.0 at 5.6 eV, 6.6 at 8.0 eV and 7.2 at 9.4 eV.", "Sunlight (AM1.5G) offers 2.6 mA/cm² above the band gap of 2.87 eV, of which a film 500 nm thick on a mirror, with no reflection at its front, absorbs 0.7 by direct transitions. With only the radiative loss of a perfect absorber with that gap, a film's efficiency would be 1.6%. With so indirect a gap a real film also absorbs with a phonon's help, as silicon does, and could be far more efficient."]}, "run_times": {"this_property": ["HSE06 single point with band energies (8 atoms, 4×4×4 k-mesh, bands at 1 k-point): 13 s on 16 vCPUs (Intel Xeon).", "r²SCAN single point with independent-particle optics (8 atoms, 5×5×5 k-mesh, 68 bands, k·p interpolation between the k-points): 36 s on 4 vCPUs (Intel Xeon).", "r²SCAN single point with independent-particle optics (8 atoms, 5×5×5 k-mesh, 1 k-point for the optics, 14 empty bands): 26 s on 4 vCPUs (Intel Xeon).", "Together these used 7.6 vCPU-minutes."]}}